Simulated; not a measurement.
{"film": "amorphous Ga–Zn oxide (Ga:Zn = 2:1)", "defect": "an oxygen vacancy", "series": "Oxygen vacancies in amorphous Ga–Zn oxide (Ga:Zn = 2:1), from site to site", "method": "Plane-wave PAW DFT in our DFT code, at the one k-point (¼, ¼, ¼) and at the film's own fixed lattice. r²SCAN found the structures, with the middle of a smooth cutoff at 330 eV in the searches and then at 540 eV. HSE06, DD-PBE0 and HISS are single points at those structures, at 510 eV. DD-PBE0 has 1/ε∞ = 0.313 of exact exchange, by the film's calculated ε∞, and HISS is a double range-separated hybrid. An even number of electrons was relaxed without spin, and then tested for a lower magnetic state in r²SCAN, but in the hybrids only at saddles with a narrow gap. \"HSE06, relaxed\" is no single point, but has each structure converged again in HSE06. At each charge DFT relaxed starting structures about the site, and for a full shell that stayed there a learned potential proposed more. The lowest form at the site was taken, which needn't be the lowest in the cell. Where hops were searched, it then settled, step by step, into any lower minimum that it reaches with its electrons kept, either over less than 0.2 eV or, if that minimum is no hop away, by a way no higher than its lowest hop. Values are for the settled form unless they say otherwise. A vacancy lies at that O site of the perfect film which is left over when all O are matched to those by the least movement, so it can move while trapped electrons stay on some of the same metals. An ionised one often settles at another site, and its main level then includes that move. Annealing, which wasn't done, would let an ionised one find lower sites and the glass close up further about it, and so raise its levels. A formation energy has the Fermi level at the conduction edge, counts O from ½O₂ and H from ½H₂ at rest, and has Kumagai and Oba's correction for a charge's images. A level (q/q′) is the Fermi level at which those charges tie. Levels are counted from the same method's conduction edge in the perfect cell, with its atoms at rest, so a negative one is in the gap and a positive one in the band. That edge is at Γ, from a 2×2×2 mesh. Electrons that spread over more than a quarter of the atoms are the band's, and give no value. Atoms' shares and charges, lengths and harmonic wavenumbers are r²SCAN's. A free energy adds the ideal gas and three modes for each atom that comes or goes, and no other change in the film's vibrations or edges. To see whether the glass itself had relaxed, each full shell's form was undone, with any missing O put back in the best of up to 25 holes. A form one hop away wasn't, and may include such a gain. It's the end of one of the lowest few hops, and others may end lower. In, Ga and Zn count as bonded to O within 2.65, 2.35 and 2.5 Å, and to H within 2.45, 2.2 and 2.25. A bond to O is broken or made if it passes that by 0.15 Å on both sides. Coordinates are in Å from the O, the vacant site, the H or the middle of two H.", "film's_making": "The film is modelled by 8 cubic, periodic and stoichiometric cells of 168 atoms, with no surface and no hydrogen of their own. A learned potential cooled each from a melt, at 10 K/ps from 1,900 to 700 K, at no pressure. r²SCAN relaxed the cells to zero pressure, though a cube keeps a shear stress of about 1 GPa, and aged them: it put a vacancy (neutral, and +2) or a proton at each O, or a hydride beside each metal atom, relaxed, undid that and relaxed again, and kept any form that was over 0.04 eV lower with no O–O or metal–metal bond. A wider search can still find lower ones. A sputtered or ALD film isn't made so, and its structure may differ.", "known_errors": "At 34 sites r²SCAN's search was repeated with twice the effort and another seed. Of their 60 forms, 49 kept their energy within 0.05 eV. Seven came out lower, by up to 0.4 eV (about 30% of r²SCAN's gap), and four higher, by up to 0.75. Forms in five compositions were relaxed again in cells eight times as large, in r²SCAN at the lower cutoff and with no new search. Some bare vacancies then gave their electrons to the band, and fell by 0.4 to 1.5 eV (30% of r²SCAN's gap or more), so the small cell can hold forms that a film wouldn't. They were all three neutral ones whose filled level lay within 0.3 eV of the conduction edge, three of 13 from there to 0.7, and seven of nine at +1 within 0.6, but none of 13 deeper forms. With electrons kept at the defect, 39 levels moved by 0.05 eV (root mean square; 4% of that gap), and 81 formation energies by 0.06, but 20 others, in which more than five atoms move over 0.5 Å, by 0.18 (15%). At the same structures, 16 r²SCAN levels differed in VASP by 0.04 eV, and 40 formation energies by 0.07 (root mean squares; 3 and 5% of the gap). From each method's conduction edge, 29 levels lay on average 0.57 eV higher in r²SCAN than in the RPA with G₀W₀'s edge, and 0.40 higher in HSE06 (19 and 14% of G₀W₀'s gap). DD-PBE0's and HISS's differed from the RPA's by 2 and 5% of it (root mean squares), though their gaps are 17% wider. Where the ionised vacancy barely stays at its site, how far it settles depends on the search. ", "lab_check": "We found no measured thermodynamic level or formation energy of this defect in an amorphous film, so those and their trends with composition are unchecked. In crystalline ZnO, each method makes the vacancy deep, with no stable +1 charge, as is observed. Its filled level's depth there was 32% (1.0 eV) less than its absorption peak's energy in HSE06, which misses our bar of 0.8 eV, and 9 to 11% less in DD-PBE0 and HISS. With no bar set, 53 neutral vacancies' filled levels in amorphous InGaZnO₄ were compared with the mean optical depths of states in two sorts of transistor, which were put down to vacancies only by comparison with DFT. On average HSE06's were 17 and 31% too shallow, DD-PBE0's 36 and 13% too deep, and HISS's within 15%. HSE06's gap of amorphous InGaZnO₄ is 21% under measured ones, and DD-PBE0's and HISS's are 8 to 9% over.", "cell": {"atoms": "Ga48 Zn24 O96", "side_Å": 12.83, "film's_density_g/cm³": 5.08}, "site": "cell 1, site 96 (Ga2Zn), an O that was chosen at random, apart from its cell's others", "that_O_in_the_perfect_film": {"its_metals_(and_how_many_O_each_has)": "Ga at 1.85 Å (4 O), Ga at 1.87 Å (4 O), Zn at 1.98 Å (4 O)", "Bader_charge_e": -1.31, "electron's_potential_energy_over_the_mean_at_O_eV": -0.1, "atoms_within_3.5_Å_xyz": "O 0.00 0.00 0.00; Ga -0.77 -0.36 1.64; Ga -0.78 -0.64 -1.57; Zn 0.09 1.98 0.08; O -2.47 -0.79 1.05; O -0.61 1.36 2.41; O 0.84 -0.81 -2.59; O 2.71 0.94 -0.87; O 0.42 2.35 -1.86; O -1.61 0.75 -2.49; O 1.98 0.32 2.34; Ga 2.48 -0.73 -1.69; O -0.23 -1.96 2.43; Ga 2.76 1.29 0.95; O -1.83 -2.14 -1.52; O -1.52 3.04 -0.21; O 2.67 -2.18 -0.52"}, "cell's_gap_eV": {"r²SCAN": 2.09, "HSE06": 3.31, "DD-PBE0": 4.66, "HISS": 4.27, "HSE06, relaxed": 3.34}, "calculated_static_permittivity_in_the_correction": 10.4, "charges": [{"charge": "+2", "starting_structures": "30, of which 3 went to another place or bonding", "film's_change": {"furthest_move": "O by 1.20 Å", "move_over_0.5_Å": "7 O and 4 Zn", "bonds_broken": "1 Ga–O and 5 Zn–O", "bonds_made": "3 Ga–O and 5 Zn–O"}, "atoms_within_3.5_Å_xyz": "O -1.68 -0.79 0.19; Ga -0.93 -0.78 -1.60; Ga -1.21 -0.27 1.92; Zn 0.03 2.43 0.42; O 0.81 -0.73 -2.25; O -0.34 1.42 2.11; O 0.38 2.43 -1.46; O 2.71 0.94 -0.78; O -1.54 0.71 -2.51; Ga 2.54 -0.73 -1.60; O -0.43 -1.86 2.49; O 2.10 0.41 2.36; Ga 2.94 1.34 1.00; O -1.87 2.92 -0.21; O 2.71 -2.14 -0.40", "formation_energy_eV": {"r²SCAN": 5.04, "HSE06": 5.42, "DD-PBE0": 6.61, "HISS": 6.52, "HSE06, relaxed": 5.47}, "of_which_the_images'_correction_in_r²SCAN_eV": 0.49, "a_lower_form_one_hop_away": {"hop": "the vacancy moves", "barrier_in_r²SCAN_eV": 0.9, "formation_energy_eV": {"r²SCAN": 4.16, "HSE06": 4.55, "DD-PBE0": 5.66, "HISS": 5.48, "HSE06, relaxed": 4.61}}}, {"charge": "+1", "starting_structures": "7, of which 1 gave electrons to the conduction band and 1 trapped their charge elsewhere in the film", "trapped_electrons": {"of_the_highest_filled_level": "Ga with 3 O has 38% (and gains 0.54 e)"}, "film's_change": {"furthest_move": "O by 0.98 Å", "move_over_0.5_Å": "5 O, 1 Ga and 1 Zn", "bonds_broken": "3 Zn–O", "bonds_made": "2 Ga–O and 2 Zn–O"}, "trapped_electrons'_Kohn–Sham_level_eV": {"r²SCAN": -0.75, "HSE06": -1.31, "DD-PBE0": -2.45, "HISS": -1.87, "HSE06, relaxed": -1.38}, "formation_energy_eV": {"r²SCAN": 5.22, "HSE06": 5.42, "DD-PBE0": 6.09, "HISS": 6.25, "HSE06, relaxed": 5.45}, "of_which_the_images'_correction_in_r²SCAN_eV": 0.13}, {"charge": "0", "starting_structures": "38, of which 2 gave electrons to the conduction band", "trapped_electrons": {"of_the_highest_filled_level": "Ga with 3 O has 18% (and gains 0.67 e), Ga with 3 O has 16% (and gains 0.55 e)", "closest_of_those_metals": "Ga–Ga at 2.56 Å, against 3.22 in the perfect film"}, "film's_change": {"furthest_move": "O by 0.92 Å", "move_over_0.5_Å": "3 O and 1 Zn", "bonds_broken": "2 Zn–O", "bonds_made": "1 Ga–O and 2 Zn–O"}, "atoms_within_3.5_Å_xyz": "Ga -0.69 -0.42 1.20; Ga -0.69 -0.65 -1.35; Zn -0.13 2.33 0.47; O -0.59 1.31 2.16; O 0.88 -0.95 -2.44; O -2.52 -0.82 1.05; O 2.61 0.91 -0.80; O -1.26 0.74 -2.50; O 0.36 2.65 -1.34; O -0.22 -1.93 2.29; O 2.03 0.37 2.33; Ga 2.54 -0.77 -1.62; O -1.87 -2.11 -1.54; Ga 2.88 1.31 0.97", "trapped_electrons'_Kohn–Sham_level_eV": {"r²SCAN": -1.65, "HSE06": -2.49, "DD-PBE0": -3.69, "HISS": -3.17, "HSE06, relaxed": -2.49}, "formation_energy_eV": {"r²SCAN": 4.05, "HSE06": 3.89, "DD-PBE0": 3.98, "HISS": 4.24, "HSE06, relaxed": 3.89}}], "level_(+2/0)_from_the_conduction_edge_eV": {"r²SCAN": -0.49, "HSE06": -0.76, "DD-PBE0": -1.31, "HISS": -1.14, "HSE06, relaxed": -0.79}, "that_level_with_the_lower_forms_one_hop_away_eV": {"r²SCAN": -0.05, "HSE06": -0.33, "DD-PBE0": -0.84, "HISS": -0.62, "HSE06, relaxed": -0.36}, "stable_charge_at_the_conduction_edge,_before_any_hop": {"r²SCAN": "0", "HSE06": "0", "DD-PBE0": "0", "HISS": "0", "HSE06, relaxed": "0"}, "those_methods_agree_on_it": true, "levels_with_every_charge_at_the_chosen_site_eV": {"(+2/+1)": {"r²SCAN": 0.18, "HSE06": 0.0, "DD-PBE0": -0.52, "HISS": -0.27, "HSE06, relaxed": -0.02}, "(+1/0)": {"r²SCAN": -1.17, "HSE06": -1.52, "DD-PBE0": -2.11, "HISS": -2.01, "HSE06, relaxed": -1.55}}, "correlation_energy_U_there,_the_second_electron's_level_less_the_first's_eV": {"r²SCAN": -1.35, "HSE06": -1.52, "DD-PBE0": -1.59, "HISS": -1.74, "HSE06, relaxed": -1.53}, "notes": ["At charge +2, the film doesn't go back once the defect is undone, but in r²SCAN stays 0.35 eV over where it began."], "note_on_the_runs": "A run of rough relaxations has up to four, with the time of all and the steps of the longest.", "run_times": ["rough r²SCAN relaxations of a search, in our DFT code, 46 runs (167 to 168 atoms): 78 to 2,060 s each on 4 vCPUs (AMD EPYC, Intel Xeon).", "relaxations with a learned potential, and not DFT, 2 runs (167 atoms): 7 s each on one shared H100.", "r²SCAN relaxation and single point, in our DFT code, 5 runs (167 to 168 atoms): 219 to 774 s each on 8 vCPUs (Intel Xeon).", "single points in HSE06, DD-PBE0, HISS, with the search for lower states, in our DFT code, 2 runs (167 atoms): 38 to 51 s each on one H100.", "HSE06 relaxation and single point, in our DFT code, 2 runs (167 atoms): 22 to 24 s each on one H100.", "single points in HSE06, DD-PBE0, HISS, with the search for lower states, in our DFT code (167 atoms): 8,071 s on 16 vCPUs (AMD EPYC 9755).", "HSE06 relaxation and single point, in our DFT code (167 atoms): 3,227 s on 16 vCPUs (Intel Xeon 6975P-C).", "the molecule O₂ in each method, in our DFT code (2 atoms): 43 s on one H200.", "r²SCAN force constants by finite differences, in our DFT code (168 atoms): 387 s on 8 vCPUs (Intel Xeon).", "rough r²SCAN relaxations of a search, in our DFT code (168 atoms): 7 s on one H200.", "r²SCAN relaxation and single point, in our DFT code (168 atoms): 11 s on one H200.", "single points in HSE06, DD-PBE0, HISS, with the search for lower states, in our DFT code (168 atoms): 36 s on one H200.", "HSE06 relaxation and single point, in our DFT code (168 atoms): 18 s on one H200.", "single points in r²SCAN, HSE06, DD-PBE0, HISS, with the search for lower states, in our DFT code (168 atoms): 130 s on one H200.", "single points in HSE06, with the search for lower states, in our DFT code (168 atoms): 34 s on one H200."]}